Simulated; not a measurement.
{"material": "amorphous Si₅₀Ba₃₉La₁₁ oxide", "family": "silicate glasses and oxynitrides", "design": {"base": "Si", "second": "Ba", "second_percent": 39, "third": "La", "third_percent": 11, "fourth": null, "fourth_percent": 0, "nitrogen": 0}, "nominal_atomic_percent": {"Ba": 15.26, "La": 4.31, "O": 60.86, "Si": 19.57}, "method": "One cell of this glass, which learned potentials quenched from the melt and DFT then relaxed. One cell's values scatter about the glass's. Springs kept the hot anions from pairing. So fast a quench leaves more disorder than a real glass has, and the composition may really crystallise or unmix. VASP then calculated the cells in r²SCAN+rVV10 at one k-point, without spin. A cell counts as relaxed if no force is over 0.15 eV/Å. A learned potential proposes how the ions follow a strain or a field, and directions in which it slides are pinned. That can leave one cell's modulus a fifth too high. The moduli are Voigt's averages, an upper bound. Neighbours are counted within 1.32 times the cation's usual distance to its three nearest anions, and their means are over the cations. The mean bond length averages each kind of bond's median. The formation energy is from the elements' crystals and molecules, whose runs had their own cutoff and k-meshes, with no correction. The electrons' responses are plain r²SCAN's. The spectrum is of independent electrons on a finer mesh, with the empty bands raised by HSE06's shift. Tauc's line is fitted where α is 30,000 to 200,000 per cm, and no gap is given where it ends well below the cells' lowest transitions. The index is at 633 nm, from ε∞ in a finite field, with that spectrum's dispersion.", "check_against_measurements": {"summary": "Against measurements on dense films and bulk glasses of oxides and oxynitrides, this method's mean error, and its root-mean-square error in a change, were: density 1% low and 5% (45 cases); Young's modulus 18% low and 21% (29 cases); index 1% high and 3% (34 cases); dielectric constant κ 3% low and 37% (76 cases); Tauc gap 13% low and 23% (31 cases, and 1 with no value). Over amorphous materials of all sorts, they were 1% high and 2% for 50 bond lengths, and 1% high and 13% for 53 coordination numbers. No formation energy or thermal conductivity was compared.", "properties": {"density": {"bar": "met", "least_change_taken_as_resolved": "12%"}, "Young's modulus": {"bar": "missed, with an error in a change of 21% (23% among films), against a bar of 11% and 64% for predicting no change", "least_change_taken_as_resolved": "26%"}, "refractive index": {"bar": "missed, with an error in a change of 4.1% among films, against a bar of 3.5% and 19% for predicting no change", "least_change_taken_as_resolved": "7%"}, "dielectric constant κ": {"bar": "missed, with an error in a change of 37% (45% among films), against a bar of 15% and 90% for predicting no change", "least_change_taken_as_resolved": "45%"}, "Tauc gap": {"bar": "missed, with an error in a change of 23%, against a bar of 9% and 39% for predicting no change", "least_change_taken_as_resolved": "26%"}, "mean bond length": {"bar": "missed, with an error in a change of 2.7% among films, against a bar of 2% and 22% for predicting no change", "least_change_taken_as_resolved": "4%"}, "mean coordination number": {"bar": "missed, with an error in a change of 13% (15% among films), against a bar of 10% and 69% for predicting no change", "least_change_taken_as_resolved": "17%"}}}, "atoms_in_the_cell": {"Ba": 15, "La": 4, "O": 61, "Si": 20}, "density_g_per_cm3": 4.336, "mean_coordination": 5.667, "mean_bond_length_angstrom": 2.332, "formation_energy_ev_per_atom": -3.225, "static_dielectric_constant": 11.517, "refractive_index": 1.717, "tauc_gap_ev": 5.907, "electronic_dielectric_constant": 2.895, "hse06_gap_between_levels_at_gamma_ev": 5.182, "failures": ["It gave no elastic constants. They came out unstable, which this method's noise can cause."], "structure_from_the_learned_potential": {"cubic_cell_side_angstrom": 11.702, "positions_angstrom": {"Ba": [[11.413, 3.603, 2.973], [4.697, 9.359, 9.342], [0.353, 5.299, 7.723], [1.659, 9.391, 3.236], [4.671, 7.691, 5.343], [3.631, 1.767, 2.71], [9.23, 6.42, 10.48], [4.527, 3.659, 5.981], [7.016, 5.04, 3.704], [5.289, 1.414, 9.744], [2.777, 3.867, 11.144], [1.76, 9.181, 7.277], [5.443, 7.046, 0.156], [1.958, 1.574, 7.501], [1.459, 7.599, 10.974]], "La": [[6.157, 10.953, 3.122], [8.252, 11.056, 11.199], [10.007, 11.372, 3.063], [7.347, 11.019, 7.207]], "O": [[9.199, 2.159, 7.249], [5.853, 10.029, 0.733], [0.271, 4.465, 10.202], [11.312, 6.636, 4.119], [3.853, 11.331, 11.303], [11.236, 0.592, 7.065], [9.413, 5.219, 8.076], [6.864, 7.421, 9.465], [7.15, 4.264, 11.158], [3.898, 11.29, 7.516], [8.138, 9.817, 3.106], [2.033, 10.253, 9.708], [9.573, 3.514, 10.688], [3.56, 1.09, 5.363], [3.437, 8.87, 0.449], [9.23, 11.166, 5.658], [2.353, 6.872, 8.403], [1.847, 7.417, 5.383], [10.902, 9.32, 2.176], [9.193, 8.973, 0.041], [8.988, 7.972, 4.662], [5.089, 2.819, 0.533], [5.666, 11.035, 5.44], [11.096, 7.768, 9.026], [9.163, 2.057, 3.435], [0.047, 2.349, 0.015], [8.899, 7.445, 2.121], [7.574, 3.173, 1.732], [7.628, 1.639, 10.95], [3.857, 10.851, 2.242], [9.296, 0.119, 8.918], [4.149, 4.926, 3.694], [7.423, 6.554, 6.876], [0.042, 10.715, 4.945], [10.89, 9.815, 7.317], [6.602, 10.959, 9.399], [6.354, 1.732, 3.529], [1.063, 4.737, 5.179], [0.315, 1.102, 2.34], [1.902, 6.264, 3.092], [8.692, 8.586, 7.967], [11.164, 2.171, 9.067], [1.302, 11.693, 0.167], [6.501, 1.662, 7.17], [6.203, 8.819, 7.259], [2.904, 4.158, 8.132], [2.214, 3.77, 2.22], [4.557, 5.938, 7.167], [11.025, 7.141, 0.565], [10.67, 7.398, 6.536], [9.318, 5.481, 5.393], [7.84, 0.421, 1.89], [3.27, 10.042, 5.269], [4.103, 5.766, 9.935], [7.517, 3.266, 8.926], [7.506, 4.012, 6.448], [6.048, 5.167, 1.552], [10.332, 0.141, 0.578], [6.599, 7.678, 3.513], [3.367, 5.818, 1.068], [2.53, 1.276, 9.889]], "Si": [[1.192, 6.214, 4.559], [6.333, 3.789, 0.818], [4.102, 11.318, 5.885], [4.239, 10.22, 0.787], [10.085, 6.916, 5.109], [8.091, 8.233, 3.306], [3.026, 5.178, 2.503], [10.296, 8.384, 7.809], [7.747, 1.85, 2.678], [11.138, 3.135, 10.419], [10.736, 10.977, 6.151], [10.162, 1.207, 8.171], [0.046, 0.852, 0.757], [7.681, 2.692, 7.426], [10.093, 8.284, 1.217], [8.024, 3.079, 10.456], [3.539, 5.709, 8.417], [2.333, 11.545, 10.609], [8.469, 5.316, 6.83], [7.216, 7.779, 7.96]]}}, "structure_relaxed_by_dft": {"cubic_cell_side_angstrom": 11.672, "positions_angstrom": {"Ba": [[11.357, 3.612, 2.973], [4.666, 9.313, 9.326], [0.383, 5.304, 7.699], [1.65, 9.359, 3.209], [4.631, 7.664, 5.322], [3.574, 1.768, 2.698], [9.215, 6.397, 10.459], [4.551, 3.608, 5.96], [6.981, 5.046, 3.699], [5.267, 1.401, 9.703], [2.774, 3.863, 11.11], [1.752, 9.174, 7.256], [5.458, 7.036, 0.148], [1.956, 1.597, 7.491], [1.471, 7.544, 10.945]], "La": [[6.136, 10.939, 3.122], [8.227, 11.014, 11.172], [9.981, 11.355, 3.068], [7.323, 10.97, 7.201]], "O": [[9.181, 2.134, 7.209], [5.85, 10.004, 0.72], [0.268, 4.485, 10.187], [11.287, 6.657, 4.084], [3.844, 11.301, 11.269], [11.224, 0.589, 7.049], [9.408, 5.198, 8.04], [6.85, 7.379, 9.443], [7.11, 4.259, 11.117], [3.886, 11.259, 7.505], [8.115, 9.801, 3.072], [2.02, 10.223, 9.682], [9.545, 3.502, 10.685], [3.552, 1.093, 5.35], [3.432, 8.839, 0.447], [9.208, 11.137, 5.644], [2.383, 6.869, 8.375], [1.836, 7.393, 5.397], [10.865, 9.292, 2.189], [9.163, 8.921, 0.053], [8.952, 7.973, 4.662], [5.06, 2.801, 0.535], [5.656, 11.005, 5.432], [11.077, 7.739, 9.014], [9.138, 2.074, 3.447], [0.066, 2.344, 0.007], [8.878, 7.397, 2.14], [7.565, 3.182, 1.715], [7.586, 1.632, 10.925], [3.853, 10.817, 2.241], [9.281, 0.115, 8.908], [4.144, 4.91, 3.684], [7.407, 6.528, 6.834], [0.056, 10.684, 4.932], [10.859, 9.795, 7.313], [6.572, 10.919, 9.377], [6.316, 1.768, 3.517], [1.038, 4.724, 5.143], [0.32, 1.102, 2.345], [1.923, 6.285, 3.087], [8.666, 8.551, 7.947], [11.137, 2.184, 9.042], [1.3, 11.65, 0.184], [6.475, 1.647, 7.159], [6.164, 8.779, 7.242], [2.906, 4.144, 8.135], [2.189, 3.785, 2.201], [4.574, 5.894, 7.138], [11.008, 7.094, 0.585], [10.65, 7.386, 6.516], [9.306, 5.469, 5.354], [7.821, 0.433, 1.905], [3.258, 10.017, 5.247], [4.119, 5.766, 9.916], [7.513, 3.257, 8.894], [7.499, 3.988, 6.411], [6.014, 5.156, 1.554], [10.299, 0.148, 0.576], [6.559, 7.68, 3.501], [3.366, 5.819, 1.055], [2.507, 1.282, 9.874]], "Si": [[1.186, 6.21, 4.54], [6.304, 3.779, 0.814], [4.088, 11.289, 5.872], [4.235, 10.191, 0.783], [10.062, 6.915, 5.086], [8.061, 8.219, 3.3], [3.023, 5.18, 2.491], [10.273, 8.359, 7.798], [7.724, 1.87, 2.683], [11.113, 3.145, 10.397], [10.715, 10.944, 6.137], [10.146, 1.201, 8.153], [0.047, 0.854, 0.76], [7.666, 2.675, 7.395], [10.072, 8.241, 1.231], [7.997, 3.071, 10.432], [3.559, 5.692, 8.396], [2.319, 11.513, 10.586], [8.462, 5.294, 6.793], [7.189, 7.738, 7.933]]}}, "run_times": ["melt and quench on the learned potential PET-MAD-S 1.6 (with VASP's single points, to correct its pressure), 6 runs (97 to 102 atoms): 2,883 to 3,475 s each on 4 vCPUs (Intel Xeon).", "r²SCAN+rVV10 relaxation in VASP, 6 runs (97 to 102 atoms): 587 to 2,391 s each on 16 vCPUs (AMD EPYC, Intel Xeon).", "r²SCAN response to a field in VASP, 4 runs (97 to 100 atoms): 1,187 to 1,472 s each on 16 vCPUs (AMD EPYC, Intel Xeon).", "r²SCAN+rVV10 force constants in VASP, 4 runs (97 to 100 atoms): 549 to 1,404 s each on 16 vCPUs (AMD EPYC, Intel Xeon).", "r²SCAN+rVV10 elastic constants in VASP, 5 runs (97 to 102 atoms): 1,014 to 1,739 s each on 16 vCPUs (AMD EPYC, Intel Xeon).", "HSE06 levels in VASP, 4 runs (97 to 100 atoms): 172 to 340 s each on 16 vCPUs (AMD EPYC, Intel Xeon).", "r²SCAN optical spectrum in VASP, 4 runs (97 to 100 atoms): 621 to 1,040 s each on 16 vCPUs (AMD EPYC).", "r²SCAN+rVV10 elastic constants in VASP, with no result: 1,063 s on 16 vCPUs (AMD EPYC)."]}